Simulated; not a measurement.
{"formula": "Ba2In2As3", "space_group": "C2/m", "property": "plasma frequency and Fermi velocity", "method": {"name": "r²SCAN+rVV10", "program": "The DFT code and BoltzTraP2 26.3.1", "known_error": "In our tests on 28 metals, its plasma frequencies missed the measured ones by 13% in the median and were mostly too high, most of all in the magnets Fe and FeSn, at 1.7 and 2.6 times the measured."}, "notes": ["BoltzTraP2 interpolated the bands from 352 irreducible k-points. The sums over the Fermi surface are at 300 K, without spin–orbit coupling. The plasma frequency is Drude's, unscreened. All electrons are taken to have one mean free path λ, which isn't calculated. Correlations that make electrons heavier are left out."], "caution": "Some of these results are doubtful; see the notes after them.", "structure": {"cell": {"a": 16.791, "b": 4.459, "c": 13.913, "beta": 125.34}, "sites": [["Ba", "4i", 0.101, 0, 0.4705], ["Ba", "4i", 0.2408, 0, 0.8442], ["In", "4i", 0.0978, 0, 0.1685], ["In", "4i", 0.4554, 0, 0.1969], ["As", "4i", 0.1012, 0, 0.9487], ["As", "4i", 0.3475, 0, 0.6861], ["As", "4i", 0.4094, 0, 0.3459]], "relaxed_in": "r²SCAN+rVV10", "starting_structure": "a calculated one from the Alexandria database"}, "values": {"plasma_frequency_eV": 0.63, "rms_fermi_velocity_1e5_m_per_s": 2.63, "resistivity_times_mean_free_path_1e-16_ohm_m2": 376, "lowest_plasma_frequency_eV": 0.47, "highest_plasma_frequency_eV": 0.74, "resistivity_times_mean_free_path_along_best_axis_1e-16_ohm_m2": 278, "resistivity_times_mean_free_path_along_worst_axis_1e-16_ohm_m2": 641}, "ground_state": {"method": "r²SCAN+rVV10", "program": "dft", "energy_above_hull_meV_per_atom": 76, "magnetic_order": "none"}, "notes_on_the_results": {"notes": ["The plasma frequency is 0.74 eV along b, 0.65 at 14° from the normal to the ab plane and 0.47 at 14° from a, with a root mean square of 0.63. On their own k-mesh, these sums have 0.067 states per eV and atom at the Fermi level.", "The resistivity times λ is 278 × 10⁻¹⁶ Ω m² along b, 354 at 11° from c and 641 at 11° from the normal to the bc plane, with a harmonic mean of 376.", "In this method it has few carriers, whose number rests on a slight overlap of the bands, so these figures are only rough."]}, "run_times": {"this_property": ["r²SCAN+rVV10 single point with band energies, 5 runs (14 atoms, 108 k-points): from 10 s (bands at 64 k-points) to 56 s (bands at 320 k-points) on 16 vCPUs, summing to 2.0 min.", "BoltzTraP2, band interpolation and Boltzmann transport, 3 runs (14 atoms, 3 bands): from 2 s (64 irreducible k-points) to 3 s (352 irreducible k-points) on 4 vCPUs (Intel Xeon), summing to 8 s.", "Together these used 33 vCPU-minutes."]}}